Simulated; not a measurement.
{"step": "CH3OH* → CH3O* + H*", "covered_by": "Me-amd*, 4 in the cell, or 2.5 a nm²", "abbreviations": {"Me-amd": "N,N'-dimethylacetamidinate, C4H9N2"}, "face": "Ir(111)", "about": "Part of a network of reactions for the thermal atomic layer deposition of Ir on itself. The slab was cut from the crystal at rev-vdW-DF2's lattice (a = 3.859 Å), and is 11.1 Å thick, with its lowest 67% of atoms held. In rev-vdW-DF2's tests of this slab with Cl, CO and an adatom, a finer k-mesh than the energies' moved an energy of adsorption by up to 0.02 eV (1.0%), a wider cell (where the site was the same) by 0.05 eV (2.3%), and more held layers by 0.06 eV (2.9%), where the percentages are of those energies' mean size.", "method": "Plane-wave PAW DFT in our DFT code. rev-vdW-DF2 made the structures and vibrations, from starts that learned potentials proposed, and r²SCAN+rVV10, optB88-vdW and RPBE are single points on those structures. optB88-vdW is close kin to rev-vdW-DF2, so their agreement shows little. RPBE has no dispersion, so it binds large fragments too weakly, to the slab and to each other. A star marks what is adsorbed. Energies are electronic, with no zero-point energy unless they say so. PET-MAD ran with D3 dispersion. The slab is Ir150, with its lowest 100 atoms held, in a cell of 1.61 nm² by 30 Å, with a dipole correction. Its k-mesh is 2×2 shifted for structures and 3×3 shifted for energies, which are extrapolated from a Gaussian smearing of 0.2 eV. Each energy had a search for lower electronic states. rev-vdW-DF2's also tested for a magnet, and the other methods have spin only where it found one. In a bond or a structure the slab's atoms are marked (s) and the layer's (l), and z is from the slab's highest atom under the layer alone. Atoms count as bonded within 1.22 times the sum of their covalent radii plus 0.1 Å, and hollows of different stacking aren't told apart. Wavenumbers are with the slab held still, so by the reduced mass the stretch of a bond to one of its atoms is too low, by up to about half where that atom is much the lighter. The layer is held still too, so the stretch of a heavy atom's bond to one of its light atoms can be several times too low. The layer's copies are spectators, and whatever the equation names is added to them. Every structure has that same count, which stay whole on the slab but are arranged anew, and its energy is taken against the layer alone, as its own search arranged it, which needn't be the lowest way. What is added can squeeze the spectators into the rest of a small cell, which can cost more than on a wide face at this coverage. Only a metal atom that is added, bare or in a complex, may bond to spectators, and not if one of its ligands is their like. Any other bond to one counts as another species, and so as another step. Whether such a layer would form, or last at a process's temperature, isn't tested here. Each reactant and product is at its lowest found, in a cell of its own with the whole layer.", "the_layer_alone_in_rev-vdW-DF2": {"copies_by_their_bonds": {"N to 1 Ir (×2)": 4}}, "search": "The learned potential PET-MAD began 18 scans and 40 guesses with the bonds half made, tried tops in 64 further arrangements of the spectators, and refined the lowest. DFT tried 3 of its lowest paths, and a lower one may exist. Moves between sites, of the spectators too, are taken to be faster than the step.", "known_errors": ["Against 15 barriers of small molecules on Ru, Rh, Ir and NiAl, derived from measurements (three are those of functionals that match molecular beams, one of them RPBE), the mean absolute error was 0.41 eV (46% of the mean size) in rev-vdW-DF2, 0.50 (55%) in r²SCAN+rVV10, 0.35 (39%) in optB88-vdW and 0.16 (18%) in RPBE. On average rev-vdW-DF2 put the 7 from the gas 0.56 eV (77%) too low, the 5 splittings on the surface 0.29 eV (31%) too low and the 3 recombinations 0.28 eV (22%) too high. In rev-vdW-DF2, 29 differences between them of over 0.2 eV (0.87 on average) were 58% off, and 86% had the right sign. So rev-vdW-DF2 missed our pass mark (0.2 eV and 25%, with differences under 50% off and 85% right in sign). RPBE met it. Trends between faces are barely tested. No measured case had a halogen, a precursor or a large ligand, or was on Mo or a silicide.", "That check is of clean faces. Among spectators only two values were checked, water's binding among O on Ru and CO's barrier to burning among O on Rh (with 0.44 of a layer, against the measured 0.5), and the mean absolute error was 0.18 eV (20% of the mean size) in rev-vdW-DF2, 0.33 (37%) in r²SCAN+rVV10, 0.18 (21%) in optB88-vdW and 0.27 (30%) in RPBE. These are too few for a pass.", "A lower arrangement may exist. A fragment that is no step's reactant has seldom had such a start.", "Of 161 random states and tops on covered faces, a search twice as long from another seed found one lower by over 0.1 eV for 29 (18%), by 1.12 eV at most, and only a higher one for 25. It found one for 1 of the 2 that had none.", "In 14 random cases with no spin in the narrower cells, VASP's r²SCAN+rVV10 gave the saddles' heights over their two ends within 0.008 eV of this program's on average (1.0% of their mean size), and 0.04 eV at worst."], "outcome": "The top is a saddle that was converged on DFT's forces, with a negative curvature along its mode. DFT relaxations from its two sides gave the structures before and after it. Those could stop at 0.05 eV/Å, so either may be a shelf and no true minimum.", "top_above_the_reactants_eV": {"covered": {"rev-vdW-DF2": 0.67, "r²SCAN+rVV10": 0.62, "optB88-vdW": 0.74, "RPBE": 1.06, "range": "0.44 eV, 57% of their mean size (0.12 eV without RPBE)"}, "clean": {"rev-vdW-DF2": 0.7, "r²SCAN+rVV10": 0.77, "optB88-vdW": 0.73, "RPBE": 0.81}}, "top_above_the_free_molecule_eV": {"covered": {"rev-vdW-DF2": -0.03, "r²SCAN+rVV10": -0.13, "optB88-vdW": -0.07, "RPBE": 0.87, "range": "1.00 eV, 364% of their mean size (0.10 eV without RPBE)", "signs": "differ, but only by RPBE's"}, "clean": {"rev-vdW-DF2": 0.0, "r²SCAN+rVV10": -0.13, "optB88-vdW": 0.01, "RPBE": 0.77}}, "top_above_the_products_eV": {"covered": {"rev-vdW-DF2": 0.55, "r²SCAN+rVV10": 0.66, "optB88-vdW": 0.57, "RPBE": 0.36, "range": "0.30 eV, 56% of their mean size (0.11 eV without RPBE)"}, "clean": {"rev-vdW-DF2": 0.55, "r²SCAN+rVV10": 0.67, "optB88-vdW": 0.56, "RPBE": 0.44}}, "reaction_energy_eV": {"covered": {"rev-vdW-DF2": 0.12, "r²SCAN+rVV10": -0.04, "optB88-vdW": 0.16, "RPBE": 0.7, "range": "0.74 eV, 290% of their mean size (0.20 eV without RPBE)", "signs": "differ"}, "clean": {"rev-vdW-DF2": 0.16, "r²SCAN+rVV10": 0.09, "optB88-vdW": 0.17, "RPBE": 0.36}}, "rise_of_the_top_from_the_clean_face_eV": {"rev-vdW-DF2": -0.02, "r²SCAN+rVV10": 0.0, "optB88-vdW": -0.07, "RPBE": 0.11, "range": "0.18 eV, of values near zero (0.07 eV without RPBE)", "signs": "differ, but only by RPBE's"}, "rates": {"about": "By transition-state theory, at kT/h over the highest in free energy of the top and the two sides, with no tunnelling, diffusion or count of equivalent paths. Where two fragments meet, a constant is per site, and is to be multiplied by both coverages. The adsorbate's atoms vibrate harmonically on a rigid slab, with imaginary modes and those under 50 cm⁻¹ raised to that, which understates the entropy of what is loosely bound. They leave out the layer's own vibrations and the entropy of its arrangements.", "°C": [200, 300, 400], "forward": {"rev-vdW-DF2_zero_point_change_to_the_top_eV": -0.18, "rev-vdW-DF2_prefactor_over_the_top_at_300_°C_per_s": "2.3e+11", "log10_rate_constant_per_s": {"rev-vdW-DF2": [6.1, 7.0, 7.7], "r²SCAN+rVV10": [6.6, 7.4, 8.0], "optB88-vdW": [5.4, 6.4, 7.2], "RPBE": [1.9, 3.6, 4.7], "range": [4.7, 3.8, 3.3], "range_without_RPBE": [1.2, 1.0, 0.8]}}, "backward": {"rev-vdW-DF2_zero_point_change_to_the_top_eV": -0.07, "rev-vdW-DF2_prefactor_over_the_top_at_300_°C_per_s": "9.5e+12", "log10_rate_constant_per_s": {"rev-vdW-DF2": [7.8, 8.8, 9.4], "r²SCAN+rVV10": [6.6, 7.7, 8.6], "optB88-vdW": [7.5, 8.5, 9.2], "RPBE": [9.8, 10.4, 10.8], "range": [3.2, 2.7, 2.2], "range_without_RPBE": [1.2, 1.1, 0.8]}}, "from_the_gas": {"about": "Of an ideal gas that is trapped at every collision, and then either leaves or takes this step, on 15 sites a nm². It assumes a free way to where the path begins, which may be a ready hole in the layer, so the real chance may be orders of magnitude lower.", "collisions_per_site_and_s_at_10_Pa": [14000.0, 13000.0, 12000.0], "log10_chance_per_collision_if_the_way_in_is_free": {"rev-vdW-DF2": [-2.6, -2.8, -2.9], "r²SCAN+rVV10": [-1.5, -1.9, -2.1], "optB88-vdW": [-2.1, -2.4, -2.6], "RPBE": [-12.1, -10.7, -9.6], "range": [10.6, 8.8, 7.5], "range_without_RPBE": [1.1, 0.9, 0.8]}}}, "in_rev-vdW-DF2": {"apart": {"CH3OH*": "it lies clear of the slab", "CH3O*": "O to 1 Ir", "H*": "H to 1 Ir"}, "along_the_path": {"before": {"eV_against_the_top_on_the_structures_mesh": -0.64, "parting_O5–H6_Å": 0.99, "bonded": "no bond to the slab"}, "top": {"eV_against_the_top_on_the_structures_mesh": 0.0, "parting_O5–H6_Å": 1.39, "bonded": "O to 1 Ir; H to 1 Ir"}, "after": {"eV_against_the_top_on_the_structures_mesh": -0.49, "parting_O5–H6_Å": 2.7, "bonded": "O to 1 Ir; H to 1 Ir"}}, "at_the_top": {"bonds_to_the_slab_Å": {"O5–Ir(s)": [2.18], "H6–Ir(s)": [1.77]}, "own_bonds_Å": {"C1–H2": 1.11, "C1–H3": 1.1, "C1–H4": 1.12, "C1–O5": 1.41}, "bader_charge_e": -0.25, "bader_charges_e": {"C1": 0.49, "H2": -0.02, "H3": 0.01, "H4": 0.01, "O5": -0.96, "H6": 0.22}, "work_function_eV": {"the_layer_alone": 3.1, "with_it": 3.08}, "wavenumbers_cm-1": "985i 116 136 234 243 287 342 820 992 1084 1119 1121 1380 1392 1403 2729 2870 2939", "to_the_nearest_spectators_Å": ["H6–H(l) 2.43", "H4–C(l) 2.95", "O5–C(l) 3.02"], "structure_Å": "C1 0.00 0.00 2.76; H2 0.31 -0.20 3.80; H3 -0.86 0.69 2.75; H4 -0.34 -0.96 2.30; O5 1.10 0.54 2.05; H6 1.75 -0.51 1.42; Ir(s) 0.79 0.97 -0.06; Ir(s) 2.18 -1.37 -0.07; H(l) 3.38 -0.76 3.21; C(l) -2.74 -2.64 2.68; C(l) 0.80 3.48 2.68"}}, "notes": ["CH3OH* is bound differently on the clean face (O to 1 Ir), so the two faces' values are of unlike states.", "Some of the clean face's values are from a cell of another width."], "doubts": ["The barrier to getting through the layer from the gas has no estimate here, and may be what limits this step."], "run_times": ["a search for a fragment's layers with the learned potential PET-MAD (270 atoms): 10,262 s on 16 vCPUs (AMD EPYC).", "anneals by molecular dynamics, and relaxations with a learned potential, and not DFT (210 atoms): 48 s on one shared H100.", "relaxations with a learned potential, and not DFT (210 atoms): 1 s on one shared H100.", "rev-vdW-DF2 relaxation of a slab in our DFT code, 4 runs (210 atoms): 426 to 557 s each on 16 vCPUs (AMD EPYC).", "rev-vdW-DF2 single point on a slab in our DFT code, with a search for lower electronic states, 2 runs (210 to 216 atoms): 870 to 1,086 s each on 32 vCPUs (AMD EPYC, Intel Xeon).", "a search for a fragment's poses with the learned potential PET-MAD (156 atoms): 362 s on 16 vCPUs (AMD EPYC).", "a search for a step's saddles with the learned potential PET-MAD, 2 runs (156 to 216 atoms): 1,888 to 3,306 s each on 16 vCPUs (AMD EPYC, Intel Xeon).", "a search for a fragment's poses among spectators with the learned potential PET-MAD (216 atoms): 1,317 s on 16 vCPUs (AMD EPYC).", "rev-vdW-DF2 search for a saddle and its ends in our DFT code, with the learned potential PET-MAD choosing the steps (216 atoms): 5,488 s on 16 vCPUs (Intel Xeon).", "r²SCAN+rVV10 single point on a slab in our DFT code, with a search for lower electronic states, 2 runs (210 to 216 atoms): 465 to 612 s each on 32 vCPUs (AMD EPYC, Intel Xeon).", "optB88-vdW single point on a slab in our DFT code, with a search for lower electronic states, 2 runs (210 to 216 atoms): 173 to 194 s each on 32 vCPUs (AMD EPYC, Intel Xeon).", "RPBE single point on a slab in our DFT code, with a search for lower electronic states, 2 runs (210 to 216 atoms): 217 to 241 s each on 32 vCPUs (Intel Xeon).", "rev-vdW-DF2 single point on a slab in our DFT code, with a search for lower electronic states (210 atoms): 254 s on 16 vCPUs (Intel Xeon).", "rev-vdW-DF2 force constants of an adsorbate by finite differences in our DFT code (216 atoms): 4,497 s on 16 vCPUs (Intel Xeon)."]}